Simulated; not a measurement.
{"defect": "C in place of O", "place": "1.3 Å from the electrode's outer plane at interface 1", "stack": "amorphous HfO₂ between Ru(0001) electrodes", "series": ["C in place of O, in a stack of amorphous HfO₂ between Ru(0001) electrodes, by its depth", "Impurities in place of O at interface 1, in a stack of amorphous HfO₂ between Ru(0001) electrodes, by the element", "C in place of O at the interface, for amorphous HfO₂ between electrodes, by the electrode"], "model": "The clean cell has 204 atoms and an area of 95 Å², with sides of 9.8 and 9.8 Å. It repeats the electrode and the oxide with no vacuum, so it's a shorted capacitor with two interfaces, whose outer planes of metal are 19.0 Å apart. The electrode is 5 atomic planes of hcp Ru(0001). It has r²SCAN's lattice. The oxide has its exact formula, with no further oxygen for the electrode. So thin a glass lies partly in layers along the electrodes. The learned potential PET-MAD melted the oxide and cooled it over 19 ps to its bulk's density, with springs that kept the electrode whole and the layers from mixing. r²SCAN took the lowest of 2 such stacks, tried 14 local disturbances on it (none of the last round lowered it by over 0.06 eV), and relaxed its atoms and period. It is one model, and a real interface has many structures. A barrier comes from a straight line through the oxide's inner potentials, extended towards the metal, though in a glass they can bend. ", "method": "Plane-wave PAW DFT, with waves that fade out about a cutoff of 510 eV and end at 561, a shifted 2×2×1 k-mesh and 0.2 eV of Gaussian smearing, extrapolated to none. The meta-GGA r²SCAN relaxed all the atoms. The screened hybrid HSE06, the meta-GGA LAK and the GGA PBEsol are single points on its structures. Each functional's last run had a search for lower electronic states, and a free spin unless a note says otherwise. A hybrid gives the oxide the widest gap of these, and is the least suited to the metal. The learned potential PET-MAD relaxed 25 starts at this site. r²SCAN relaxed 3 of the resulting forms. Before r²SCAN's lowest form was chosen, another learned potential relaxed 64 distortions of the best so far, and r²SCAN relaxed 3 of the new forms that it gave. The lattice is the clean stack's. Every formation energy includes r²SCAN's step to a 4×4×1 mesh, which is −0.02 eV. The oxide's band edges are its bulk's in the same functional, lined up by the potential at its inner atoms. A glass's lie in the tails of its bands. The cell is neutral, so any charge on the defect comes from the electrodes, whose Fermi level sets it. Every value is for this cell's 10.5 × 10¹³ defects per cm², with no correction to a lone defect. Inside the oxide that density favours smaller charges, lowers a positive defect's levels and raises a negative one's. No value has vibrations or temperature.", "known_errors": "Against 10 measured barriers for electrons, in stacks with stoichiometric interfaces, HSE06 was 1.34 eV off on average (42% of their size), mostly too low. That failed our check, as it did no better between like cases than predicting no change. Against 8 measured barriers for electrons, in stacks with oxidised interfaces, HSE06 was 0.80 eV off on average (25% of their size), mostly too low. That failed our check, as it did no better between like cases than predicting no change. A defect's shift of the barrier had the measured sign in 9 of 9 cases in HSE06, as a median over sites, though 7 of those medians were under 0.1 eV. No formation energy or size of a shift was checked. Where this model's barriers differ from a real gate's, a defect inside the oxide can take another charge there, and its energy differs by about its charge times that. In r²SCAN, doubling the cell's area (at one k-point) lowered the formation energies of charged defects inside the oxide by 0.07 to 0.21 eV in HfO₂ (four cases, averaging 3.5% of their mean size) and by 0.4 to 0.5 eV in SiO₂ (three, 23%). It moved two in amorphous Al₂O₃ by −0.1 and +0.7 eV, the second of which had rebuilt the small cell's glass, and two at an interface by up to 0.06 eV. A harder search, from other random starts, agreed within 0.02 eV in 22 of 23 sampled cases, and lowered one O vacancy in a glass by 1.4 eV (23%). Both used only PET-MAD. Further starts from another learned potential lowered 5 of 50 cases by over 0.1 eV, by a median of 0.4 eV (19%) and up to 4.8, and the method says whether this case had those. No search annealed, so a lower form can still be missed, above all in a glass.", "notes": ["In r²SCAN O86 has left its site, 2.4 Å from the electrode's outer plane at interface 1, for a place 2.2 Å away and 2.2 Å from the electrode's outer plane at interface 1. So the values are of the defect together with that rearrangement.", "In r²SCAN the bonding also changed over 5 Å from the defect (15 bonds), which is particular to this model, and the bands' shifts include that dipole. Atoms there moved by up to 0.9 Å, so in another cell the energy could differ by half an eV or more.", "The defect's forces on r²SCAN's structure reach 0.8 eV/Å in HSE06, so a relaxation of its own would lower that energy.", "With a free spin HSE06 makes a false magnet of this electrode (0.26 μB on its average atom), so its values here have no spin.", "In LAK the spins of far atoms differ from the clean stack's, which adds noise to that energy."], "conventions": "A formation energy exchanges atoms with graphite and O₂ molecules. A solid element has its r²SCAN structure and no spin. Edges and peaks count from the Fermi level, and the near atoms' places from the defect, with z rising through the oxide from interface 1 to 2. The barrier runs from the Fermi level to the oxide's conduction edge. The bands' shift fades towards a far electrode because the two are shorted. The barrier's shift follows that of the bands back to the nearer interface, and a positive one raises the electrode's effective work function. A peak is one in the density of Kohn–Sham states on the oxide's atoms near the defect, between −5 and +2.8 eV, and isn't a charge transition level. An orbital of both spins that lay wholly on those atoms would count as two states.", "the_site_in_the_clean_stack_in_r²SCAN": [{"atom": "O120", "bonds_angstrom": ["Hf 2.15", "Ru 2.17", "Hf 2.20", "Hf 2.20"], "bader_charge": -1.32}], "electron_barrier_of_the_clean_interface_eV": {"HSE06": 2.34, "LAK": 1.93, "r²SCAN": 1.87, "PBEsol": 1.6}, "agreement_of_the_functionals": {"formation_energy": "the same sign in all, with a spread of 0.76 eV, or 21% of its mean size", "shift_of_the_barrier": "the same sign in all, with a spread of 0.02 eV, or 16% of its mean size"}, "relaxed_structure": {"r²SCAN": {"bonds_angstrom": {"C205": {"Ru67": 1.98, "Ru63": 2.02, "Ru64": 2.06, "Hf103": 2.51, "Hf167": 2.77}}, "new_bonds_between_host_atoms_angstrom": {"Ru61–Hf167": 3.28, "Ru68–O183": 2.15, "Ru75–O86": 2.13, "Hf77–O158": 2.2, "O99–Hf121": 2.37, "Hf103–O122": 2.26, "O116–Hf124": 2.83, "Hf124–O204": 2.36, "Hf126–O187": 2.43, "Hf138–O189": 2.51, "O152–Hf193": 2.52, "O165–Hf182": 2.07}, "broken_bonds_angstrom": {"Ru63–O86": 3.27, "Ru65–Hf108": 3.97, "Ru68–O114": 3.42, "Ru69–O122": 3.33, "Ru71–O183": 3.52, "O81–Hf202": 3.6, "O86–Hf103": 4.43, "O88–Hf124": 3.25, "Hf93–O133": 2.98, "Hf93–O158": 2.83, "O97–Hf193": 3.06, "O105–Hf126": 2.94, "Hf108–O152": 3.01, "Hf121–O189": 3.28, "Hf126–O145": 3.07, "Hf164–O189": 3.42, "Hf182–O200": 3.32}, "largest_move_of_a_host_atom_angstrom": {"within 5 Å": 2.23, "beyond": 0.92}, "near_atoms_angstrom": {"C205": [0.0, 0.0, 0.0], "Ru67": [-1.5, 0.38, -1.24], "Ru63": [1.2, 1.09, -1.2], "Ru64": [0.4, -1.55, -1.29], "Hf103": [-0.46, 2.17, 1.18], "Hf167": [0.99, -2.2, 1.36], "O86": [2.62, -1.01, 0.88], "Hf182": [-2.48, -0.87, 1.42], "O165": [-0.91, -1.9, 2.28], "O111": [-2.18, 1.26, 1.86], "Ru66": [-0.7, 2.99, -1.38], "Ru75": [3.03, -0.98, -1.21], "O191": [0.03, 1.39, 3.12], "Ru50": [0.06, -0.06, -3.45], "Ru68": [-2.27, -2.32, -1.28], "O114": [-0.03, -3.89, 0.77], "O196": [1.38, -1.69, 3.34]}}}, "other_minima_without_the_electronic_search": {"r²SCAN": [{"eV_higher": 0.19, "bonded_to": "three Ru and two Hf"}, {"eV_higher": 0.56, "bonded_to": "three Hf and three Ru"}, {"eV_higher": 0.66, "bonded_to": "three Ru and two Hf"}, {"eV_higher": 1.43, "bonded_to": "three Ru and one O"}]}, "electrons": {"HSE06": {"oxide_edges_nearest_the_defect_in_the_clean_stack_eV": {"valence": -3.22, "conduction": 2.34}, "those_edges_as_the_layer_of_defects_shifts_them_eV": {"valence": -3.37, "conduction": 2.18}, "peaks_that_it_adds_in_that_gap": [{"eV": -2.41, "state": "filled", "states_on_the_near_atoms": 0.5, "mostly_on": ["C205", "O86"]}, {"eV": 0.36, "state": "empty", "states_on_the_near_atoms": 0.4, "mostly_on": ["C205", "Hf103"]}], "bader_electrons_gained_by_the_electrode": 0.02, "bader_charges": {"C205": -1.11, "Ru67": -0.05, "Ru63": 0.01, "Ru64": -0.06, "Hf103": 2.47, "Hf167": 2.61}, "their_changes_from_the_clean_stack": {"Ru67": -0.15, "Ru63": -0.02, "Ru64": 0.17, "Hf103": -0.07, "Hf167": -0.03}, "shift_of_the_oxide's_bands_eV_by_distance_from_that_interface": {"4 Å": -0.16, "7 Å": 0.07, "10 Å": 0.2, "13 Å": 0.06, "15 Å": 0.02}}, "LAK": {"oxide_edges_nearest_the_defect_in_the_clean_stack_eV": {"valence": -2.66, "conduction": 1.93}, "those_edges_as_the_layer_of_defects_shifts_them_eV": {"valence": -2.81, "conduction": 1.78}, "peaks_that_it_adds_in_that_gap": [{"eV": -2.2, "state": "filled", "states_on_the_near_atoms": 0.5, "mostly_on": ["C205", "O86", "O114"]}, {"eV": 0.22, "state": "at the Fermi level", "states_on_the_near_atoms": 0.4, "mostly_on": ["C205", "Hf103"]}], "bader_electrons_gained_by_the_electrode": -0.05, "bader_charges": {"C205": -1.21, "Ru67": -0.02, "Ru63": 0.04, "Ru64": -0.04, "Hf103": 2.48, "Hf167": 2.62}, "their_changes_from_the_clean_stack": {"Ru67": -0.14, "Ru63": 0.0, "Ru64": 0.19, "Hf103": -0.07, "Hf167": -0.02}, "spin_on_the_near_atoms_muB": 0.05, "shift_of_the_oxide's_bands_eV_by_distance_from_that_interface": {"4 Å": -0.15, "7 Å": 0.07, "10 Å": 0.19, "13 Å": 0.06, "15 Å": 0.01}}, "r²SCAN": {"oxide_edges_nearest_the_defect_in_the_clean_stack_eV": {"valence": -2.58, "conduction": 1.87}, "those_edges_as_the_layer_of_defects_shifts_them_eV": {"valence": -2.72, "conduction": 1.73}, "peaks_that_it_adds_in_that_gap": [{"eV": -2.1, "state": "filled", "states_on_the_near_atoms": 0.5, "mostly_on": ["C205", "O86", "O114"]}, {"eV": 0.2, "state": "at the Fermi level", "states_on_the_near_atoms": 0.4, "mostly_on": ["C205", "Hf103"]}], "bader_electrons_gained_by_the_electrode": -0.02, "bader_charges": {"C205": -1.14, "Ru67": -0.03, "Ru63": 0.02, "Ru64": -0.05, "Hf103": 2.41, "Hf167": 2.56}, "their_changes_from_the_clean_stack": {"Ru67": -0.14, "Ru63": -0.02, "Ru64": 0.18, "Hf103": -0.07, "Hf167": -0.03}, "spin_on_the_near_atoms_muB": 0.0, "shift_of_the_oxide's_bands_eV_by_distance_from_that_interface": {"4 Å": -0.14, "7 Å": 0.06, "10 Å": 0.19, "13 Å": 0.06, "15 Å": 0.02}}, "PBEsol": {"oxide_edges_nearest_the_defect_in_the_clean_stack_eV": {"valence": -2.29, "conduction": 1.6}, "those_edges_as_the_layer_of_defects_shifts_them_eV": {"valence": -2.41, "conduction": 1.48}, "peaks_that_it_adds_in_that_gap": [{"eV": -1.87, "state": "filled", "states_on_the_near_atoms": 0.5, "mostly_on": ["C205", "O86", "O114"]}, {"eV": 0.19, "state": "at the Fermi level", "states_on_the_near_atoms": 0.4, "mostly_on": ["C205", "Hf103"]}], "bader_electrons_gained_by_the_electrode": -0.01, "bader_charges": {"C205": -1.05, "Ru67": -0.03, "Ru63": 0.02, "Ru64": -0.05, "Hf103": 2.29, "Hf167": 2.44}, "their_changes_from_the_clean_stack": {"Ru67": -0.13, "Ru63": -0.01, "Ru64": 0.17, "Hf103": -0.07, "Hf167": -0.04}, "spin_on_the_near_atoms_muB": 0.0, "shift_of_the_oxide's_bands_eV_by_distance_from_that_interface": {"4 Å": -0.12, "7 Å": 0.05, "10 Å": 0.18, "13 Å": 0.05, "15 Å": 0.01}}}, "run_times": ["search of the defect's forms with the learned potential PET-MAD (204 atoms): 396 s on 16 vCPUs (AMD EPYC).", "relaxation with r²SCAN, 8 runs (204 atoms): 102 to 653 s each on 16 vCPUs (AMD EPYC, Intel Xeon).", "single point with r²SCAN, 4 runs (204 atoms): 381 to 1,442 s each on 16 vCPUs (AMD EPYC).", "relaxations with a learned potential, and not DFT (204 atoms): 12 s on one shared H100.", "single point with HSE06, 3 runs (204 atoms): 62 to 1,235 s each on one H200.", "single point with LAK, 2 runs (204 atoms): 3,358 to 6,884 s each on 16 vCPUs (AMD EPYC).", "single point with PBEsol, 2 runs (204 atoms): 479 to 787 s each on 16 vCPUs (AMD EPYC)."]}